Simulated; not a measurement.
{"formula": "LiSmGe", "space_group": "P-62m", "property": "plasma frequency and Fermi velocity", "method": {"name": "r²SCAN", "program": "Our DFT code and BoltzTraP2 26.3.1", "known_error": "In our tests on 28 metals, its plasma frequencies missed the measured ones by 13% in the median and were mostly too high, most of all in the magnets Fe and FeSn, at 1.7 and 2.6 times the measured."}, "notes": ["BoltzTraP2 interpolated the bands from 10449 irreducible k-points. The sums over the Fermi surface are at 300 K, without spin–orbit coupling. The plasma frequency is Drude's, unscreened. All electrons are taken to have one mean free path λ, which isn't calculated. Correlations that make electrons heavier are left out.", "The remaining notes are on the crystal's structure and ground state.", "Sm is calculated as trivalent, with its 4f electrons held in the core, so their moment and levels are left out. Its PAW file is pslibrary's, regenerated with an added f projector that was set by agreement with VASP."], "caution": "Some of these results are doubtful; see the notes after them.", "values": {"plasma_frequency_eV": 0.62, "rms_fermi_velocity_1e5_m_per_s": 3.77, "resistivity_times_mean_free_path_1e-16_ohm_m2": 584, "lowest_plasma_frequency_eV": 0.38, "highest_plasma_frequency_eV": 0.92, "resistivity_times_mean_free_path_along_best_axis_1e-16_ohm_m2": 295, "resistivity_times_mean_free_path_along_worst_axis_1e-16_ohm_m2": null}, "structure": {"cell": {"a": 7.214, "c": 4.303}, "sites": [["Li", "3f", 0.2325, 0, 0], ["Sm", "3g", 0.5806, 0, 0.5], ["Ge", "1b", 0, 0, 0.5], ["Ge", "2c", "1/3", "2/3", 0]], "relaxed_in": "r²SCAN", "starting_structure": "a calculated one from the Materials Project"}, "ground_state": {"method": "r²SCAN", "program": "our DFT code", "energy_above_hull_meV_per_atom": 0, "magnetic_order_without_4f_moments": "none"}, "notes_on_the_results": {"notes": ["The plasma frequency is 0.38 eV in the ab plane and 0.92 along c, with a root mean square of 0.62. On their own k-mesh, these sums have 0.022 states per eV and atom at the Fermi level.", "The resistivity times λ is 1100 × 10⁻¹⁶ Ω m² in the ab plane and 295 along c, with a harmonic mean of 584. A product of over 999 isn't given as a value, since it is only rough, and the k-mesh's noise can make it far too low.", "In this method it has few carriers, whose number rests on a slight overlap of the bands, so these figures are only rough.", "The remaining notes are on the crystal's structure and ground state.", "The ground state's bands, in r²SCAN, touch or overlap only slightly, and that functional can close a real gap."]}, "run_times": {"this_property": ["Our DFT code, r²SCAN single point with band energies, 2 runs (9 atoms, 324 k-points): 20 s (bands at 48 k-points) and 20 s (bands at 96 k-points) on 4 vCPUs (AMD EPYC).", "Our DFT code, r²SCAN single point with band energies, 15 runs (9 atoms, 324 k-points): from 9 s (bands at 320 k-points) to 76 s (bands at 2,613 k-points) on 16 vCPUs (AMD EPYC), summing to 8.2 min.", "BoltzTraP2, band interpolation and Boltzmann transport, 5 runs (9 atoms): from 3 s (5 bands, 48 irreducible k-points) to 17 s (5 bands, 1,430 irreducible k-points) on 4 vCPUs (AMD EPYC), summing to 31 s.", "BoltzTraP2, band interpolation and Boltzmann transport, 2 runs (9 atoms, 6 bands): 88 s (3,937 irreducible k-points) and 12 min (10,449 irreducible k-points) on 32 vCPUs.", "Together these used 9.3 vCPU-hours."]}}